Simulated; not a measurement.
{"formula": "HfV6Ga6", "space_group": "Immm", "property": "Bader charges", "method": {"name": "r²SCAN, with Bader's analysis of the density", "program": "our DFT code", "known_error": "In our tests on over 100 crystals, our DFT code's and VASP's mean charges of an element differed by 0.01 e in the median, and by about 0.3 e at most, in perchlorates, where our DFT code's match a calculation with all the electrons."}, "notes": ["Sites are numbered by element in the order of the structure's list, and are given only where an element's atoms differ by 0.05 e or more.", "A Bader charge is not an oxidation state: in a salt it's usually smaller, and in an alloy it also counts how the atoms share the space.", "Our own script averages the atoms' charges, and gives any maximum of the density on a bond between two like atoms of a non-metal or metalloid to those atoms.", "Electrons between the atoms, as in an electride, count as an atom's unless the density has a maximum there.", "The values leave out spin–orbit coupling.", "The remaining notes are on the crystal's structure and ground state.", "r²SCAN can give a metal moments that are too large, or that the real one lacks, and can choose the wrong order."], "caution": "The crystal's structure or ground state is in some doubt; see the notes after the results.", "structure": {"cell": {"a": 5.156, "b": 8.824, "c": 8.859}, "sites": [["Hf", "2a", 0, 0, 0], ["V", "4j", 0.5, 0, 0.2428], ["V", "8k", 0.25, 0.25, 0.25], ["Ga", "4g", 0, 0.337, 0], ["Ga", "4h", 0, 0.3284, 0.5], ["Ga", "4i", 0, 0, 0.3139]], "relaxed_in": "r²SCAN", "starting_structure": "a calculated one from the Alexandria database"}, "values": {"mean_charges_e": {"Hf": 1.45, "V": 0.53, "Ga": -0.77}, "charges_of_unlike_sites_e": {"Ga1": -0.61, "Ga2": -0.89, "Ga3": -0.82}, "mean_basin_volumes_Å3": {"Hf": 15.6, "V": 12.0, "Ga": 19.0}}, "ground_state": {"method": "r²SCAN", "program": "our DFT code", "energy_above_hull_meV_per_atom": 91, "magnetic_order": "ferrimagnetic", "kind_of_order_is_decided_in_this_method": false}, "notes_on_the_results": {"notes": ["The remaining notes are on the crystal's structure and ground state.", "The magnetic order is undecided, since the lowest states are too close to rank with confidence."]}, "run_times": {"this_property": ["Our DFT code, r²SCAN single point with Bader charges (13 atoms, 500 k-points, spin-polarised): 1.7 min on 16 vCPUs (Intel Xeon)."]}}